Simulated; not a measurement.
{"formula": "Li2Pt3B", "space_group": "P4_332", "property": "relaxed structure and ground state", "method": {"name": "vdW-DF3-opt2", "program": "VASP 6.6.1", "in_general": "The crystal is relaxed with density functional theory in VASP, a plane-wave PAW code, using vdW-DF3-opt2, a nonlocal van der Waals functional, with spin. DFT starts from a learned potential's guess (PET-MAD or PET-OMat) where that lies near the starting structure, and from the starting structure too where the guess goes far. A few collinear magnetic orders are tried wherever a moment survives, and the relaxation keeps the starting symmetry unless such an order lowers it. All this is at 0 K, for perfectly ordered crystals, without zero-point energy, spin–orbit coupling or a Hubbard U. VASP gives the energies, forces and stresses, and our own optimiser moves the atoms and the cell, with the stress corrected for the finite cutoff."}, "structure": {"cell": {"a": 6.798}, "sites": [["Li", "8c", 0.4463, 0.4463, 0.4463], ["Pt", "12d", 0.125, 0.6891, 0.5609], ["B", "4a", 0.125, 0.125, 0.125]], "relaxed_in": "vdW-DF3-opt2", "starting_structure": "a measured one from the Crystallography Open Database", "before_relaxation": {"space_group": "P4_332", "cell": {"a": 6.755}, "sites": [["Li", "8c", 0.457, 0.457, 0.457], ["Pt", "12d", 0.125, 0.6921, 0.5579], ["B", "4a", 0.125, 0.125, 0.125]]}}, "values": {"volume_Å3_per_atom": 13.09, "density_g_per_cm3": 12.9, "formation_energy_eV_per_atom": -0.552, "band_gap_eV": 0.0, "magnetic_order": "none"}, "measured": ["Measured at an unlisted temperature: a = 6.755 Å (Eibenstein and Jung, Journal of Solid State Chemistry, 1997; COD 1511225). The relaxed volume is 1.9% larger. In the measured cell, the relaxed fractional coordinates put every atom within 0.13 Å of its measured place. One Pt atom's 2 nearest Li in the measured crystal lie at a mean of 2.63 Å, and in the relaxed one the same atoms lie at a mean of 2.76 Å. Either the calculation or the measurement may be at fault, since published coordinates are often much less sure than the cell."], "notes_on_the_results": {"notes": ["Relaxed Li₂Pt₃B: space group P4_332, 24 atoms in the primitive cell, 13.09 Å³ per atom, 12.90 g/cm³", "Neighbours: Li has 3 Li at 2.59 Å and 9 Pt (3 at 2.76, 3 at 2.82 and 3 at 2.85 Å). Pt has 2 B at 2.16 Å (149° apart), 6 Li (2 at 2.76, 2 at 2.82 and 2 at 2.85 Å) and 4 Pt at 2.76 Å. B has 6 Pt at 2.16 Å.", "Formation energy: −0.552 eV per atom, from bcc Li (space group Im-3m), fcc Pt (space group Fm-3m) and α-rhombohedral B (space group R-3m).", "Magnetism: no moments. No lower state came from starting with parallel spins.", "Band gap (vdW-DF3-opt2): none, so it is a metal. The density of states at the Fermi level, averaged over about 0.1 eV, is 0.36 per eV per atom."]}, "run_times": {"this_calculation": ["VASP, vdW-DF3-opt2 single point, 4 runs (24 atoms): from 44 s (5×5×5 k-mesh, light settings) to 88 s (128 k-points) on 32 vCPUs (AMD EPYC), summing to 4.4 min.", "The learned potential PET-OMat, finite-difference Hessian to precondition DFT's relaxation, 2 runs (24 atoms): 9 s each on 4 vCPUs (AMD EPYC).", "VASP, vdW-DF3-opt2 relaxation, 2 runs (24 atoms, 3 steps): 2.2 min (54 k-points) and 2.3 min (128 k-points) on 32 vCPUs (AMD EPYC).", "VASP, vdW-DF3-opt2 single point with band energies (24 atoms, 128 k-points, bands at 36 k-points): 1.9 min on 32 vCPUs (AMD EPYC).", "Together these used 5.8 vCPU-hours."]}}